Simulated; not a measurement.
{"formula": "BaEr2ZnO5", "space_group": "Pnma", "property": "electric field gradients and quadrupole couplings", "method": {"name": "r²SCAN", "program": "our DFT code", "known_error": "In our tests on 74 crystals, 83 quadrupole couplings of various elements lay typically 10% from the measured ones, and within 25% four times in five, though small ones can be far off."}, "notes": ["The gradients are for atoms at rest. Vzz is the tensor's principal value of largest size. A coupling is the size of eQVzz/h, for the isotope's tabulated quadrupole moment Q (Stone, IAEA, INDC(NDS)-0833, 2021). A site's number counts its element's sites in the structure's order.", "Any hyperfine field from the 4f moments of Er is left out.", "The remaining notes are on the crystal's structure and ground state.", "Er is calculated as trivalent, with its 4f electrons held in the core, so their moment and levels are left out. Its PAW file is pslibrary's, regenerated with an added f projector that was set by agreement with VASP.", "The gap in r²SCAN is usually too narrow, but the 4f levels that are left out, above all Pr's and Tb's, can really lie inside a wide gap, and make the real one narrower still."], "structure": {"cell": {"a": 12.22, "b": 5.662, "c": 7}, "sites": [["Ba", "4c", 0.1007, 0.25, 0.0776], ["Er", "4c", 0.2079, 0.25, 0.6207], ["Er", "4c", 0.4255, 0.25, 0.9008], ["Zn", "4c", 0.3492, 0.25, 0.309], ["O", "4c", 0.3984, 0.25, 0.5771], ["O", "8d", 0.0658, 0.5014, 0.6645], ["O", "8d", 0.2247, 0.0002, 0.3605]], "relaxed_in": "r²SCAN", "starting_structure": "a measured one from the Crystallography Open Database"}, "values": {"sites": {"Ba": {"Vzz_1e21_V_per_m2": 11.3, "asymmetry": 0.17, "isotope": "137Ba", "quadrupole_coupling_size_MHz": 64.6, "highest_NQR_line_MHz": 32.4}, "Er1": {"Vzz_1e21_V_per_m2": null}, "Er2": {"Vzz_1e21_V_per_m2": null}, "Zn": {"Vzz_1e21_V_per_m2": 4.84, "asymmetry": 0.11, "Vzz_axis": "at 31° to its shortest bond (to O)", "isotope": "67Zn", "quadrupole_coupling_size_MHz": 14.3, "highest_NQR_line_MHz": 4.28}, "O1": {"Vzz_1e21_V_per_m2": 3.8, "asymmetry": 0.08, "isotope": "17O", "quadrupole_coupling_size_MHz": 2.35, "highest_NQR_line_MHz": 0.704}, "O2": {"Vzz_1e21_V_per_m2": 2.79, "asymmetry": 0.48, "isotope": "17O", "quadrupole_coupling_size_MHz": 1.73, "highest_NQR_line_MHz": 0.497}, "O3": {"Vzz_1e21_V_per_m2": 2.15, "asymmetry": 0.61, "isotope": "17O", "quadrupole_coupling_size_MHz": 1.33, "highest_NQR_line_MHz": 0.376}}}, "ground_state": {"method": "r²SCAN", "program": "our DFT code", "energy_above_hull_meV_per_atom": 1, "magnetic_order_without_4f_moments": "none"}, "notes_on_the_results": {"notes": ["In 10²¹ V/m², Vzz comes out as +6.39 (asymmetry 0.56) at Er1 and −2.32 (asymmetry 0.38) at Er2. That isn't given as a value, since the 4f electrons are frozen as a round shell, which leaves out their own gradient.", "Among the atoms of Zn, Vzz lies along 2 different directions."]}, "run_times": {"this_property": ["Our DFT code, r²SCAN single point with electric field gradients (36 atoms, 80 k-points): 20 s on 16 vCPUs (AMD EPYC)."]}}